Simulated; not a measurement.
{"formula": "SrSnF6", "space_group": "Fm-3m", "property": "point defect", "of": {"defect": "S on F's site"}, "method": {"name": "r²SCAN supercell at one k-point, searched from several starting structures in PBEsol, corrected for its size, and set against HSE06's band edges", "program": "VASP 6.6.1, with our DFT code for the band edges and the permittivity, and pydefect 0.10.1 for the correction", "known_error": "Twenty-four acceptors' levels were 0.26 eV from measured ones on average, and mostly too deep; formation energies were 0.5 eV off for Schottky and Frenkel pairs, nearly all in halides, and a like calculation of neutral oxygen vacancies was 0.8 eV off."}, "notes": ["Only the nearest neighbours are listed, so longer bonds may be left out.", "The remaining notes are on the crystal's structure and ground state.", "The gap of a halide in r²SCAN is typically 25 to 35% too narrow, by our tests."], "caution": "Some of these results are doubtful; see the notes after them.", "structure": {"cell": {"a": 8.756}, "sites": [["Sr", "4a", 0, 0, 0], ["Sn", "4b", 0.5, 0.5, 0.5], ["F", "24e", 0.275, 0, 0]], "relaxed_in": "r²SCAN", "starting_structure": "a calculated one, made by putting other elements into a structure from the Materials Project or the Crystallography Open Database and relaxing it with the learned potential PET-OMat"}, "values": {"stable_charges": null, "transition_levels": null, "formation_energy_with_fermi_level_at_valence_band_top_eV": null, "formation_energy_with_fermi_level_in_mid_gap_eV": null}, "ground_state": {"method": "r²SCAN", "program": "our DFT code", "energy_above_hull_meV_per_atom": 16, "magnetic_order": "none"}, "notes_on_the_results": {"notes": ["Charges from +3 to −1 were calculated, in a supercell of 48 atoms whose images lie 10.7 Å apart. There, at one mean-value k-point, away from Γ, VASP relaxed 14 defect structures with PBEsol, and then, with r²SCAN, the best at each charge that the defect held. A relaxation stops, often at its first step in the second functional, once it is predicted to gain under 4 meV more in the first or 8 meV in the second, and that gain is counted. One that runs out of steps may have up to 50 meV left. The size correction (after Kumagai and Oba) uses a static permittivity of 4.3.", "The band edges are HSE06's, by our DFT code, 8.1 eV apart. Aligned by the mean electrostatic potential, HSE06's valence-band top lies 1.13 eV below r²SCAN's, and its conduction-band bottom 0.24 eV above r²SCAN's, whose gap is 6.72 eV with the supercell's settings. These values leave out spin–orbit coupling, which hardly changes the ground state's gap. Unless it is said below, a deep level stays put while those edges move, so its depth changes by that edge's shift.", "The defect's levels aren't settled, since at a charge of +3 and +2 the whole cell rearranged. Started from the same rearrangement, the perfect supercell gains nothing that matters in PBEsol, so the rearrangement is the defect's own, and reaches too far for this cell.", "The study goes on without counting those runs of the defect, so none of the numbers below is settled. That leaves no calculated state at a charge of +3 and +2, though one there may be stable. It may lie far lower, so any formation energy below may be far too high, and any charge beyond those that were calculated is a guess. As the Fermi level rises through the gap, the defect's charge goes from +1 to 0, then −1. (+1/0) lies 3.60 eV above the valence-band top and 4.49 eV below the conduction-band bottom. (0/−1) lies 5.13 eV above the valence-band top and 2.97 eV below the conduction-band bottom. A missing state could only deepen the acceptor level.", "At a charge of −1, it has 1 Sn at 2.32 Å and 2 Sr at 2.95 to 3.19 Å, where F had 1 Sn at 1.97 Å and 1 Sr at 2.41 Å, and lies 1.3 Å off the site, and one F atom has moved 1.3 Å away from the defect's site. At a charge of 0, with one unpaired electron and 91% of the atoms' spin on one S, it has 1 Sn at 2.43 Å and 1 Sr at 3.02 Å, where F had 1 Sn at 1.97 Å and 1 Sr at 2.41 Å, and lies 1.4 Å off the site, and one F atom has moved 0.9 Å away from the defect's site. At a charge of +1, it has 1 F at 1.64 Å, where F had 1 Sn at 1.97 Å and 1 Sr at 2.41 Å (of which 1 Sr is now 3.33 Å away and 1 Sn is now 2.37 Å away), and lies 1.6 Å off the site, and one F atom has moved 2.1 Å off its site.", "Formation energy, not settled: 1.96 eV with the Fermi level in mid-gap (−1.65 eV at the valence-band top and −1.01 eV at the conduction-band bottom), under the conditions of growth that favour the defect most, with chemical potentials, counted from the elements at 0 K, of 0.00 eV for S and −3.08 eV for F, in equilibrium with elemental S, solid Sr₂SnF₈ from Alexandria and solid SnS₂ from the Materials Project. Where the energy is below zero, the defect would form until it had moved the Fermi level.", "At a charge of −1 the defect can capture a hole from the valence-band top, which frees 5.13 eV. Its luminescence isn't settled, since its levels aren't, so these numbers are only for information. The atoms then move, by 6.3 amu^½ Å in mass-weighted distance, and give 1.40 eV to phonons, so the emission peaks at 3.72 eV. Of that relaxation, 0.63 eV is the correction for the cell's size, mostly for the ions' polarisation beyond it. The motion and its forces are only those within the cell. By the forces that set off that motion, the phonons' mean energy is 37 meV, and so the Huang–Rhys factor is 38. That makes the band 0.54 eV wide at half its height in the cold, and 0.69 eV at 300 K. The two states' parabolas cross 2.5 eV up, which is the classical barrier to capture without light. Any error in HSE06's gap passes into these energies.", "At a charge of +3 and +2 at least one starting structure didn't settle, or rearranged the whole cell, and is left out.", "These further numbers aren't settled. States at a charge of +3 and +2 aren't counted, since the whole cell rearranged. If they are counted, then by r²SCAN's own states, at +3, +2, +1, 0 and −1, (+3/+1) lies 2.81 eV above the valence-band top, and the uncounted state at a charge of +2 misses being stable by 1.46 eV.", "The remaining notes are on the crystal's structure and ground state.", "The crystal lies 16 meV per atom above another structure of this formula, one from our own calculations in space group P4_2/m."]}, "run_times": {"this_property": ["Our DFT code, HSE06 single point (8 atoms, 3×3×3 k-mesh): 7 s on 16 vCPUs (AMD EPYC).", "Our DFT code, r²SCAN single point with band energies (8 atoms, 5×5×5 k-mesh, bands at 4 k-points): 7 s on 4 vCPUs (AMD EPYC).", "Our DFT code, r²SCAN DFPT Γ-point phonons, permittivity and Born charges with their ground state (8 atoms, 4×4×4 k-mesh, further k-points of its own for the field's response): 36 s on 4 vCPUs (AMD EPYC).", "pydefect, finite-size charge corrections, 18 runs: 1 to 3 s each on 4 vCPUs (AMD EPYC), summing to 35 s.", "Its runs, timed or not, include those on the perfect crystal, and any on an element, but not those behind its hull of competing phases."]}}